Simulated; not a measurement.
{"formula": "Ba2WMoO8", "space_group": "I-4", "property": "second-order optical susceptibility", "method": {"name": "r²SCAN perturbation theory to third order, for the electrons at low frequency with the ions held", "program": "The DFT code, with our own scripts for the figures over directions", "known_error": "In our tests on 17 crystals with gaps over 1.5 eV in r²SCAN, a main entry was typically 15% from the one measured with infrared light and at worst 3 times it, in NaNO₂, and small entries were far rougher."}, "notes": ["The response has local fields but no excitons, and keeps r²SCAN's own gap, which is about 4.6 eV on its k-mesh, though a mesh can miss the band edges.", "d is half of χ⁽²⁾, in Voigt's notation with x, y and z along a, b and c. Symmetry, and Kleinman's at low frequency, gives the entries that aren't listed, and all change sign in the inverted crystal.", "A powder's d is Kurtz and Perry's root mean square over orientations, which ignores phase matching. The largest d is a size, without its sign.", "Miller's ratio is the powder's d over the cube of the mean linear susceptibility.", "The values leave out spin–orbit coupling.", "The remaining notes are on the crystal's structure and ground state.", "In a wide-gap oxide of Ti, V, Nb, Ta, Mo or W, the gap in r²SCAN is typically 0 to 15% below the measured edge of absorption, by our tests."], "values": {"powder_d_pm_per_V": 0.07, "largest_d_with_pump_and_harmonic_polarised_alike_pm_per_V": 0.1, "light_polarised_for_that_d": "at θ = 55° from z and φ = 4° from x", "d_pm_per_V": {"d31": 0.08, "d14": 0.01}, "refractive_indices_for_light_polarised": {"across c": 1.823, "along c": 1.82}, "miller_ratio_pm_per_V": 0.006}, "structure": {"cell": {"a": 5.63, "c": 12.722}, "sites": [["Ba", "2a", 0, 0, 0], ["Ba", "2c", 0, 0.5, 0.25], ["W", "2b", 0, 0, 0.5], ["Mo", "2d", 0, 0.5, 0.75], ["O", "8g", 0.1229, 0.2697, 0.8279], ["O", "8g", 0.1229, 0.7676, 0.4218]], "relaxed_in": "r²SCAN", "starting_structure": "a guess, made by putting other elements into another crystal's structure, and relaxing or resizing it with learned potentials"}, "ground_state": {"method": "r²SCAN", "program": "dft", "energy_above_hull_meV_per_atom": 0, "magnetic_order": "none"}, "run_times": {"this_property": ["r²SCAN DFPT Raman tensors and χ⁽²⁾ with their ground state (12 atoms, 3×3×3 k-mesh, further k-points of its own for the field's response): 29 s on 16 vCPUs (Intel Xeon)."]}}